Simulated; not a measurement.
{"formula": "Sc4CoIr2", "space_group": "R-3m", "property": "plasma frequency and Fermi velocity", "method": {"name": "r²SCAN", "program": "The DFT code and BoltzTraP2 26.3.1", "known_error": "In our tests on 28 metals, its plasma frequencies missed the measured ones by 13% in the median and were mostly too high, most of all in the magnets Fe and FeSn, at 1.7 and 2.6 times the measured."}, "notes": ["BoltzTraP2 interpolated the bands from 4515 irreducible k-points. The sums over the Fermi surface are at 300 K, without spin–orbit coupling, averaged over magnetic domains. The plasma frequency is Drude's, unscreened. All electrons are taken to have one mean free path λ, which isn't calculated. Correlations that make electrons heavier are left out.", "These are the figures of the magnetic order that is given, and can change much with that order.", "The remaining notes are on the crystal's structure and ground state.", "r²SCAN puts the magnetic metals Cr, Fe and Co too low in energy beside many of their compounds, so one that has been made can seem unstable, most of all where that element is among its competing phases.", "r²SCAN can give a metal moments that are too large, or that the real one lacks, and can choose the wrong order."], "caution": "The crystal's structure or ground state is in some doubt; see the notes after the results.", "values": {"plasma_frequency_eV": 2.53, "rms_fermi_velocity_1e5_m_per_s": 2.9, "resistivity_times_mean_free_path_1e-16_ohm_m2": 24.7, "lowest_plasma_frequency_eV": 2.52, "highest_plasma_frequency_eV": 2.54, "resistivity_times_mean_free_path_along_best_axis_1e-16_ohm_m2": 23.9, "resistivity_times_mean_free_path_along_worst_axis_1e-16_ohm_m2": 26.7}, "structure": {"cell": {"a": 4.502, "c": 21.918}, "sites": [["Sc", "6c", 0, 0, 0.126], ["Sc", "6c", 0, 0, 0.3768], ["Co", "3a", 0, 0, 0], ["Ir", "6c", 0, 0, 0.252]], "relaxed_in": "r²SCAN", "starting_structure": "a calculated one from the Alexandria database"}, "ground_state": {"method": "r²SCAN", "program": "dft", "energy_above_hull_meV_per_atom": 50, "magnetic_order": "antiferromagnetic"}, "notes_on_the_results": {"notes": ["The plasma frequency is 2.54 eV in the ab plane and 2.52 along c, with a root mean square of 2.53. On their own k-mesh, these sums have 0.53 states per eV and atom at the Fermi level.", "The resistivity times λ is 23.9 × 10⁻¹⁶ Ω m² in the ab plane and 26.7 along c, with a harmonic mean of 24.7.", "The remaining notes are on the crystal's structure and ground state.", "In its magnetic order, a distortion strains the crystal by up to 0.5%, which is averaged out in the structure that is given.", "Spin–orbit coupling takes the ground state's density of states at the Fermi level from 0.56 to 0.67 per eV per atom."]}, "run_times": {"this_property": ["r²SCAN single point with band energies, 22 runs (14 atoms, 432 k-points, spin-polarised): from 56 s (bands at 90 k-points) to 1.7 min (bands at 451 k-points) on 16 vCPUs (AMD EPYC), summing to 26 min.", "BoltzTraP2, band interpolation and Boltzmann transport, 4 runs (14 atoms, 16 bands): from 8 s (90 irreducible k-points) to 19 s (1,688 irreducible k-points) on 4 vCPUs (Intel Xeon), summing to 45 s.", "BoltzTraP2, band interpolation and Boltzmann transport (14 atoms, 16 bands, 4,515 irreducible k-points): 75 s on 32 vCPUs (AMD EPYC).", "Together these used 7.8 vCPU-hours."]}}